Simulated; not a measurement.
{"formula": "Na3MnSiO4(CO3)", "space_group": "P2_1/m", "property": "Bader charges", "method": {"name": "r²SCAN+U (U = 1.7 eV on Mn), with Bader's analysis of the density", "program": "our DFT code", "known_error": "In our tests on over 100 crystals, our DFT code's and VASP's mean charges of an element differed by 0.01 e in the median, and by about 0.3 e at most, in perchlorates, where our DFT code's match a calculation with all the electrons."}, "notes": ["Sites are numbered by element in the order of the structure's list, and are given only where an element's atoms differ by 0.05 e or more.", "A Bader charge is not an oxidation state: in a salt it's usually smaller, and in an alloy it also counts how the atoms share the space.", "Our own script averages the atoms' charges, and gives any maximum of the density on a bond between two like atoms of a non-metal or metalloid to those atoms.", "The remaining notes are on the crystal's structure and ground state.", "In our tests on oxides, the gap in r²SCAN with a U missed measured ones by 0.5 eV on average, and was about as often too wide as too narrow.", "r²SCAN+U can choose the wrong magnetic order, or give one to a crystal that really has none."], "structure": {"cell": {"a": 5.186, "b": 6.398, "c": 9.046, "beta": 90.67}, "sites": [["Na", "2e", 0.2208, 0.25, 0.0942], ["Na", "4f", 0.2591, 0.5045, 0.7371], ["Mn", "2e", 0.7822, 0.25, 0.6466], ["Si", "2e", 0.312, 0.25, 0.427], ["C", "2e", 0.7186, 0.25, 0.945], ["O", "2e", 0.162, 0.25, 0.5804], ["O", "2e", 0.4917, 0.25, 0.8896], ["O", "2e", 0.6267, 0.25, 0.4572], ["O", "2e", 0.7604, 0.25, 0.0847], ["O", "2e", 0.9177, 0.25, 0.8578], ["O", "4f", 0.249, 0.0485, 0.3201]], "relaxed_in": "r²SCAN+U (U = 1.7 eV on Mn)", "starting_structure": "a calculated one from the Materials Project"}, "values": {"mean_charges_e": {"Na": 0.89, "Mn": 1.86, "Si": 3.31, "C": 2.34, "O": -1.45}, "charges_of_unlike_sites_e": {"O1": -1.61, "O2": -1.35, "O3": -1.5, "O4": -1.37, "O5": -1.28, "O6": -1.53}, "mean_basin_volumes_Å3": {"Na": 8.4, "Mn": 8.6, "Si": 2.8, "C": 3.4, "O": 15.7}}, "ground_state": {"method": "r²SCAN+U", "program": "our DFT code", "energy_above_hull_meV_per_atom": 0, "magnetic_order": "antiferromagnetic"}, "run_times": {"this_property": ["Our DFT code, r²SCAN+U single point with Bader charges (52 atoms, 64 k-points, spin-polarised): 3.0 min on 16 vCPUs (Intel Xeon)."]}}